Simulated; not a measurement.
{"formula": "Ge(SO4)2·2H2O", "space_group": "P2_1/c", "property": "refractive index and optical absorption", "method": {"name": "r²SCAN+rVV10 by independent particles, moved to HSE06's gap, without excitons, local fields, phonons or spin–orbit coupling", "program": "dft", "known_error": "In our tests on 54 crystals with direct gaps over 1.2 eV, it missed the refractive index measured below the gap by 3% on average, while Abbe numbers were about a quarter too high, and absorption near the edge was often only half the measured."}, "notes": ["Local fields would lower the index and the absorption most for light polarised perpendicular to its layers. In our tests on four layered semiconductors, that index less the one within the layers was 0.2 to 0.6 too high, so a large birefringence may be half the real one, and a small one many times too small or of the wrong sign.", "The onsets share the error of HSE06's gap. In our tests on 19 crystals other than halides to which it gave over 6 eV, HSE06 missed the measured gap, mostly an edge of absorption, by 0.65 eV on average, and was usually too narrow.", "The remaining notes are on the crystal's structure and ground state.", "The gap in r²SCAN+rVV10 is typically 20 to 30% too narrow, by our tests."], "structure": {"cell": {"a": 6.815, "b": 5.389, "c": 9.255, "beta": 107.67}, "sites": [["Ge", "2a", 0, 0, 0], ["H", "4e", 0.2433, 0.162, 0.4644], ["H", "4e", 0.3673, 0.1426, 0.0943], ["S", "4e", 0.2466, 0.7323, 0.2951], ["O", "4e", 0.0553, 0.646, 0.3317], ["O", "4e", 0.1668, 0.7424, 0.6221], ["O", "4e", 0.2279, 0.214, 0.0412], ["O", "4e", 0.3169, 0.5309, 0.8639], ["O", "4e", 0.4023, 0.5409, 0.3289]], "relaxed_in": "r²SCAN+rVV10", "starting_structure": "a guess, made by putting other elements into another crystal's structure, and relaxing or resizing it with learned potentials"}, "values": {"refractive_index_at_long_wavelengths": 1.64, "electronic_permittivity": 2.69, "refractive_index_at_589_nm": 1.65, "refractive_index_at_589_nm_by_polarisation": {"at 24° from c": 1.63, "along b": 1.66, "at 42° from a": 1.67}, "birefringence_at_long_wavelengths": 0.033, "birefringence_at_589_nm": 0.033, "abbe_number": 76, "onset_of_direct_absorption_at_1_per_μm_eV": 6.94, "onset_above_band_gap_eV": 0.49, "onset_of_direct_absorption_at_10_per_μm_eV": 7.32, "direct_absorption_at_589_nm_per_μm": 0, "efficiency_of_an_ideal_solar_cell_0.5_μm_thick_by_direct_absorption_percent": 0.0}, "ground_state": {"method": "r²SCAN+rVV10", "program": "dft", "energy_above_hull_meV_per_atom": 0, "magnetic_order": "none"}, "notes_on_the_results": {"notes": ["Every transition is moved up by 1.30 eV, which makes the least direct gap 6.50 eV, as in HSE06. The band gap in HSE06 is 6.45 eV, and without phonons nothing is absorbed between the two.", "The transition across r²SCAN+rVV10's least direct gap, at Γ, is weak: its Kane energy 2|p|²/m is 0.04 eV, as a mean over polarisations. The first transition at that point whose mean Kane energy is 1 eV or more lies 1.47 eV higher.", "Direct absorption that is under 1 per μm, but can still matter in a thick piece, begins at the least direct gap of 6.50 eV.", "Some polarisation reaches 1 per μm at 6.85 eV, and at 7.11 eV all of them do, a spread of 0.25 eV. The first polarisation lies along b and the last at 17° from c, 90° apart.", "Up to 13 eV, the mean ε₂, smoothed by 0.1 eV, has peaks of 0.98 at 8.1 eV, 0.89 at 8.8 eV and 3.8 at 11.7 eV."]}, "run_times": {"this_property": ["HSE06 single point with band energies (34 atoms, 18 k-points, bands at 6 k-points): 19 s on 16 vCPUs (AMD EPYC).", "r²SCAN+rVV10 single point with independent-particle optics (34 atoms, 60 k-points, 30-point k-mesh for the optics, 171 bands, k·p interpolation between the k-points): 20 s on 16 vCPUs (AMD EPYC).", "r²SCAN+rVV10 single point with independent-particle optics (34 atoms, 60 k-points, 1 k-point for the optics, 55 empty bands): 25 s on 16 vCPUs (Intel Xeon).", "Together these used 17 vCPU-minutes."]}}